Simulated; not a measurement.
{"formula": "CaPb3Cl4F4", "space_group": "P4mm", "property": "refractive index and optical absorption", "method": {"name": "r²SCAN by independent particles, moved to HSE06's gap, without excitons, local fields, phonons or spin–orbit coupling", "program": "dft", "known_error": "In our tests on 54 crystals with direct gaps over 1.2 eV, it missed the refractive index measured below the gap by 3% on average, while Abbe numbers were about a quarter too high, and absorption near the edge was often only half the measured."}, "notes": ["If p, d or f levels of Pb form a band edge, spin–orbit coupling mixes them, which can brighten a weak or forbidden transition, though not one that parity forbids, and can shrink the spread between polarisations.", "The onsets share the error of HSE06's gap. In our tests on ten halides of Tl or Pb, HSE06 without spin–orbit coupling missed the measured gap by 0.3 eV on average, either way.", "In our tests on five halides of Tl or Pb, HSE06's gap with the coupling was 0.4 to 1.0 eV narrower than the measured one.", "The remaining notes are on the crystal's structure and ground state.", "Without spin–orbit coupling, the gap in r²SCAN of a halide of Tl or Pb is typically about 10% too narrow.", "With spin–orbit coupling a gap in r²SCAN is usually too narrow, so it needn't be nearer the real one than the gap without."], "caution": "Some of these results are doubtful; see the notes after them.", "values": {"refractive_index_at_long_wavelengths": 1.99, "electronic_permittivity": 3.96, "refractive_index_at_589_nm": 2.04, "refractive_index_at_589_nm_by_polarisation": {"across c": 2.07, "along c": 1.98}, "birefringence_at_long_wavelengths": 0.081, "birefringence_at_589_nm": 0.091, "abbe_number": 29, "onset_of_direct_absorption_at_1_per_μm_eV": 5.19, "onset_above_band_gap_eV": 0.41, "onset_of_direct_absorption_at_10_per_μm_eV": 5.52, "direct_absorption_at_589_nm_per_μm": 0, "efficiency_of_an_ideal_solar_cell_0.5_μm_thick_by_direct_absorption_percent": 0.0}, "structure": {"cell": {"a": 4.056, "c": 14.319}, "sites": [["Ca", "1a", 0, 0, 0], ["Pb", "1a", 0, 0, 0.4987], ["Pb", "1b", 0.5, 0.5, 0.1925], ["Pb", "1b", 0.5, 0.5, 0.7093], ["Cl", "1a", 0, 0, 0.2663], ["Cl", "1a", 0, 0, 0.7854], ["Cl", "1b", 0.5, 0.5, 0.4213], ["Cl", "1b", 0.5, 0.5, 0.9257], ["F", "2c", 0.5, 0, 0.0868], ["F", "2c", 0.5, 0, 0.6029]], "relaxed_in": "r²SCAN", "starting_structure": "a calculated one, made by putting other elements into a structure from the Materials Project or the Crystallography Open Database and relaxing it with the learned potential PET-OMat"}, "ground_state": {"method": "r²SCAN", "program": "dft", "energy_above_hull_meV_per_atom": 30, "magnetic_order": "none"}, "notes_on_the_results": {"notes": ["Every transition is moved up by 0.68 eV, which makes the least direct gap 4.93 eV, as in HSE06. The band gap in HSE06 is 4.78 eV, and without phonons nothing is absorbed between the two.", "The transition across r²SCAN's least direct gap, at Γ, is weak: its Kane energy 2|p|²/m is 0.63 eV, as a mean over polarisations (0.00 across c and 1.9 along c). The first transition at that point whose mean Kane energy is 1 eV or more lies 0.26 eV higher.", "Some polarisation reaches 1 per μm at 4.99 eV, and at 5.34 eV all of them do, a spread of 0.36 eV. By axis, it is first reached at 5.34 eV across c and 4.99 eV along c.", "Up to 12 eV, the mean ε₂, smoothed by 0.1 eV, has peaks of 4.7 at 5.9 eV, 7.7 at 6.9 eV and 2.2 at 10.7 eV.", "Spin–orbit coupling, which is left out, narrows the least direct gap by 0.36 eV, and may move the onsets by as much."]}, "run_times": {"this_property": ["HSE06 single point with band energies (12 atoms, 36 k-points, bands at 4 k-points): 10 s on 16 vCPUs (AMD EPYC).", "r²SCAN single point with independent-particle optics (12 atoms, 64 k-points, 16-point k-mesh for the optics, 105 bands, k·p interpolation between the k-points): 47 s on 4 vCPUs (Intel Xeon).", "r²SCAN single point with independent-particle optics (12 atoms, 64 k-points, 1 k-point for the optics, 30 empty bands): 21 s on 4 vCPUs (Intel Xeon).", "Together these used 7.2 vCPU-minutes."]}}